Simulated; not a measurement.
{"formula": "VPtGe", "space_group": "P2_1/m", "property": "magnetic ordering temperature, exchange couplings and magnons", "method": {"name": "r²SCAN linear response, with a classical Monte Carlo", "program": "The DFT code and UppASD 6.0.2"}, "notes": ["The spins are turned slightly, with all the electrons free to relax, and the energy is mapped on E = −Σ J e·e over pairs of unit vectors, so a positive J favours parallel spins.", "The Curie–Weiss temperature is much rougher than an ordering temperature, and can have the wrong sign where couplings compete.", "A coupling's neighbours are the number of such pairs that an atom of its first site has, on average.", "The values leave out spin–orbit coupling."], "caution": "Some of these results are doubtful; see the notes after them.", "structure": {"cell": {"a": 3.985, "b": 3.52, "c": 6.422, "beta": 100.19}, "sites": [["V", "2e", 0.245, 0.25, 0.4966], ["Pt", "2e", 0.8163, 0.25, 0.8329], ["Ge", "2e", 0.6682, 0.25, 0.1948]], "relaxed_in": "r²SCAN", "starting_structure": "a calculated one from the Alexandria database"}, "values": {"neel_temperature_K": 952, "mean_field_temperature_K": 1550, "curie_weiss_temperature_K": -1390, "model_keeps_the_order": true, "magnon_bandwidth_meV": 616, "fastest_magnon_speed_km_per_s": 200, "slowest_magnon_speed_km_per_s": 64, "mean_spins_with_what_they_induce_μB": {"V": 1.52}, "chief_couplings": [{"pair": "V–V", "distance_Å": 2.63, "neighbours": 2, "spins": "opposed", "J_meV": -102.9}, {"pair": "V–V", "distance_Å": 2.68, "neighbours": 2, "spins": "opposed", "J_meV": -83.6}, {"pair": "V–V", "distance_Å": 3.52, "neighbours": 2, "spins": "parallel", "J_meV": -13.7}, {"pair": "V–V", "distance_Å": 3.99, "neighbours": 2, "spins": "parallel", "J_meV": -10.7}, {"pair": "V–V", "distance_Å": 5.32, "neighbours": 4, "spins": "parallel", "J_meV": 16.5}, {"pair": "V–V", "distance_Å": 8.09, "neighbours": 4, "spins": "parallel", "J_meV": -0.7}, {"pair": "V–V", "distance_Å": 8.09, "neighbours": 2, "spins": "opposed", "J_meV": 0.4}]}, "ground_state": {"method": "r²SCAN", "program": "dft", "energy_above_hull_meV_per_atom": 67, "magnetic_order": "antiferromagnetic"}, "notes_on_the_results": {"notes": ["The state that began with all its spins parallel has lost its moments, and lies 104 meV per spin above this order in r²SCAN, which is far less than parallel spins do in the model. So its spins don't follow the model, and none of these values can be relied on.", "In this calculation it is a metal.", "All of one atom's couplings add up to: V +400 meV. In such a sum each counts as positive where it favours this order. The model fades them out between 12 and 24 Å, and each sum is of the faded ones, though the chief couplings are given whole. In the model, parallel spins lie 379 meV per spin above this order, with the structure held.", "In the model this order is stable against every small turn, so no spiral, canting or other order lies lower.", "In one direction its order has next to no stiffness, since its layers or chains are hardly coupled or since couplings cancel, and a lone layer or chain of such spins never quite orders. So the Monte Carlo's figure is only an estimate: the temperature at which the order spreads across the finite sample that was simulated, or across one of its layers. Whether and where the real crystal orders would depend on its anisotropy and on quantum fluctuations, which are left out.", "The magnons are from linear spin-wave theory without anisotropy. The higher magnons would be broadened by the electrons' spin flips.", "The response is on a k-mesh of 1,056 points, with a smearing of 0.1 eV.", "A metal's distant couplings converge slowly. In our test on 142 metals of up to 16 atoms, by the force theorem, a k-mesh 1.5 times as fine, with the couplings faded out by 36 Å, changed the mean-field temperature by a median 1%. It changed those stiffnesses and magnon speeds that we would give as values by a median 3%, and one in ten by over 14%, and it reversed the order's stability against small turns in 9 of the metals.", "The remaining notes are on the crystal's structure and ground state.", "The crystal lies 67 meV per atom above another structure of this formula, one built by analogy with a form of NbPtGe, in space group Pnma.", "Only some starts reach its moments, and DFT often gives such a metal moments that the real one lacks, so this one's may not be real."]}, "run_times": {"this_property": ["r²SCAN single point (6 atoms, 168 k-points, spin-polarised, light settings): 14 s on 4 vCPUs (AMD EPYC).", "r²SCAN single point with exchange couplings (6 atoms, 1,056 k-points, spin-polarised): 13 min on 8 vCPUs (Intel Xeon).", "UppASD, classical Heisenberg Monte Carlo temperature scan with the model's ground state and spin waves (2 spins and 1,328 couplings per cell, supercells of some thousands of spins): 11 min on 4 vCPUs (Intel Xeon).", "Together these used 2.5 vCPU-hours."]}}